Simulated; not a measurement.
{"series": "Knocking In, kicked with one shared ligand, off bare amorphous InGaZnO₄, along the normal, after a modification (7 in the cell, or 6.0 per nm²)", "what_changes": "the modifier, and with it the site", "about": "These values are gathered from the members' own records, and the series may have further members that aren't given here. A pair of members is compared in the methods that have both. The methods disagree on it if two put it in opposite orders, each by more than any stated margin, and it's otherwise too close to tell if one is within that margin. Signs are counted likewise. A percentage is null where the mean size is within the margin. Agreement between methods doesn't show that they're right.", "quantities": [{"quantity": "the least kick that takes it off, in eV", "methods_and_checks": ["Molecular dynamics in r²SCAN in VASP, on few k-points, with each threshold found to within 3%. Where surfaces are compared, each has one site, chosen for its few bonds to the host, and beside a foreign atom if any is. It needn't be the easiest site. A group's atoms all get the same velocity, and the threshold for a recoil of just one of them could be quite different. A sample was searched again in other functionals. Three thresholds in r²SCAN were checked against electron-beam damage. A threshold's largest part is the energy to free an atom, which was checked by 24 elements' cohesive energies, without zero-point or spin–orbit terms. In r²SCAN those are a mean of 0.36 eV (6%) off, and the differences between elements 0.51 eV (25%), of which 94% have the right sign. The three thresholds meet the marks that were set beforehand, and those differences miss theirs, of 20%. Neither check has a surface of this sort, so it's unchecked."], "members": [{"member": "added HCl: InCl from atom 71, with 4 bonds to O", "note": "InCl(OH) leaves.", "r²SCAN": 12.0}, {"member": "added HF: InF from atom 71, with 6 bonds to F, O and Zn", "note": "InF₂(OH) leaves. Its own record lists doubts.", "r²SCAN": 8.67}]}, {"quantity": "the frozen removal energy, in eV", "methods_and_checks": ["In VASP, on few k-points. The energy to take the kicked atoms far away with every atom frozen, theirs and the slab's, as single points on the r²SCAN structure. The slab and the free atoms are each neutral, and each the lowest that a few starting spins led to. The other methods start from r²SCAN's electronic states, and only rVV10 has long-range dispersion. Nothing relaxes, so it's more than a desorption energy. It can't be measured."], "members": [{"member": "added HCl: InCl from atom 71, with 4 bonds to O", "r²SCAN": 8.14, "r²SCAN+rVV10": 8.56, "PBEsol": 7.75, "RPBE": 5.96, "HSE06": 8.22}, {"member": "added HF: InF from atom 71, with 6 bonds to F, O and Zn", "note": "Its own record lists doubts.", "r²SCAN": 9.42, "r²SCAN+rVV10": 9.77, "PBEsol": 8.76, "RPBE": 6.88, "HSE06": 9.56}], "agreement": {"margin": 0.1, "all methods": {"on_each_member's_sign": {"agree": 2, "disagree": 0}, "on_each_pair's_order": {"agree": 1, "disagree": 0}}, "r²SCAN+rVV10 against r²SCAN": {"on_each_member's_sign": {"agree": 2, "disagree": 0}, "on_each_pair's_order": {"agree": 1, "disagree": 0}, "mean_difference": 0.385, "mean_absolute_difference_as_percent_of_the_mean_size": 4.4, "mean_absolute_difference_in_changes_between_members_as_percent_of_their_mean_size": 5.5}, "PBEsol against r²SCAN": {"on_each_member's_sign": {"agree": 2, "disagree": 0}, "on_each_pair's_order": {"agree": 1, "disagree": 0}, "mean_difference": -0.525, "mean_absolute_difference_as_percent_of_the_mean_size": 6.0, "mean_absolute_difference_in_changes_between_members_as_percent_of_their_mean_size": 21.1}, "RPBE against r²SCAN": {"on_each_member's_sign": {"agree": 2, "disagree": 0}, "on_each_pair's_order": {"agree": 1, "disagree": 0}, "mean_difference": -2.36, "mean_absolute_difference_as_percent_of_the_mean_size": 26.9, "mean_absolute_difference_in_changes_between_members_as_percent_of_their_mean_size": 28.1}, "HSE06 against r²SCAN": {"on_each_member's_sign": {"agree": 2, "disagree": 0}, "on_each_pair's_order": {"agree": 1, "disagree": 0}, "mean_difference": 0.11, "mean_absolute_difference_as_percent_of_the_mean_size": 1.3, "mean_absolute_difference_in_changes_between_members_as_percent_of_their_mean_size": 4.7}}}]}